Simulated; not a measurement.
{"formula": "K8PaO6", "space_group": "R-3", "property": "optical response and colour of a metal", "method": {"name": "r²SCAN+rVV10", "program": "dft", "known_error": "In our tests on 21 metals, its reflectance near 633 nm missed the measured one by 4 percentage points in the median, but by 19 to 28 in copper, TiN and AuAl₂, and in an earlier test by 38 in VN."}, "notes": ["The spectrum is that of independent particles, without local fields or spin–orbit coupling. The free electrons' damping isn't calculated, but taken as 0.1 eV. The transitions between bands are smeared by 0.1 eV, and their lifetimes, which would smooth peaks and dips, are left out.", "A reflectance is a flat surface's at normal incidence, and the colour is that of its mirror reflection in daylight. They and ε are means over polarisations. The film is free-standing and has that mean ε, and the sunlight is AM1.5G. The sphere is far smaller than the wavelength, and a value for a range is a mean over photon energy.", "The lowest plasmon is taken as the first energy at which ε₁ rises through zero with an ε₂ under 2, or under 5 if that zero is sharp. The strongest peak of energy loss can lie far higher.", "The remaining notes are on the crystal's structure and ground state.", "Few compounds of Pa have been made, so a missing competing phase is likelier than usual."], "caution": "The crystal's structure or ground state is in some doubt; see the notes after the results.", "values": {"unscreened_plasma_energy_of_free_electrons_eV": 1.47, "least_unscreened_plasma_energy_over_polarisations_eV": 0.06, "polarisation_of_plasmon_and_onset": "across c", "lowest_plasmon_eV": 1.07, "interband_onset_eV": 4.73, "width_of_clear_window_above_plasmon_eV": 3.66, "reflectance_percent": {"450 nm": 13, "550 nm": 7, "633 nm": 6, "650 nm": 6}, "permittivity_at_633_nm": {"ε1": 2.8, "ε2": 0.32}, "interband_ε2": {"0.5 eV": 0.0, "0.75 eV": 0.0, "1 eV": 0.05, "1.25 eV": 0.22, "1.5 eV": 0.17, "2 eV": 0.35, "3 eV": 0.9, "5 eV": 2.0}, "colour_CIELAB": {"L*": 32, "a*": 6, "b*": -18, "C*": 19}, "sunlight_absorbed_by_an_opaque_piece_percent": 86, "daylight_through_a_10_nm_film_percent": 93, "width_of_hyperbolic_range_eV": 0.7, "absorption_of_a_small_sphere_in_water_um2_per_um3": {"400 to 700 nm": 6.6, "700 to 1350 nm": 1.9}, "mean_interband_ε2_from_800_to_2500_nm": 0.09}, "structure": {"cell": {"a": 6.586, "c": 31.526}, "sites": [["K", "6c", 0, 0, 0.3333], ["K", "18f", 0, 0.3624, 0.0839], ["Pa", "3a", 0, 0, 0], ["O", "18f", 0, 0.2727, 0.9582]], "relaxed_in": "r²SCAN+rVV10", "starting_structure": "a calculated one from the Alexandria database"}, "ground_state": {"method": "r²SCAN+rVV10", "program": "dft", "energy_above_hull_meV_per_atom": 0, "magnetic_order": "none"}, "notes_on_the_results": {"notes": ["The free electrons' plasma energy is 1.47 eV (1.8 across c and 0.1 along c). The plasmon is given for light polarised across c, where the crystal conducts best. With the transitions between bands, the lowest plasmon lies at 1.07 eV, where that polarisation's ε₁ rises through zero and ε₂, with the free electrons' part, is 0.37. By axis, the lowest plasmons are: 1.07 eV across c and 3.12 eV along c.", "Up to 8 eV, the mean ε₂ of the transitions between bands has local peaks of 2.8 at 2.8 eV, 2.4 at 4.9 eV, 1.9 at 5.7 eV and 2.2 at 7.4 eV. For light polarised across c, the ε₂ of the transitions between bands first reaches 1 at 4.73 eV. It stays under 1 from the plasmon up to 4.73 eV, which is a clear window of 3.66 eV.", "At 633 nm, by axis, ε is 1.9 + 0.26i across c and 4.5 + 0.46i along c. Depending on the polarisation, it reflects 3% across c and 13% along c, a contrast of 10 points.", "Between 0.5 and 5 eV, a small sphere of it in water absorbs with its most prominent peak at 0.72 eV, where its cross-section for each volume is 60 μm² per μm³ and ε is −3.4 + 0.85i for the polarisation that absorbs most. The sphere's plasmon needs ε₁ near −3.5 and a small ε₂.", "From 0.3 eV, the lowest energy that is looked at, to 1.00 eV the crystal is hyperbolic: ε₁ is negative for one polarisation and positive for another, and in both larger in size than ε₂. The loss matters least at 0.63 eV, where ε is −5.3 + 1.3i across c and 3.4 + 0.00i along c. Its upper end is set by the negative ε₁, and just beyond it ε is −0.34 + 0.37i across c.", "Correlation, which makes the electrons of a narrow f band heavier, is left out, so the real plasma energies are probably lower. Local fields would change ε most for light polarised perpendicular to its layers. r²SCAN+rVV10 misplaces the f levels of Pa, so the transitions from or to them are unreliable.", "The remaining notes are on the crystal's structure and ground state.", "r²SCAN puts the filled 5f levels of protactinium too high and the empty ones too low, which can close a gap. Such salts are usually insulators, so the real crystal may well have a gap."]}, "run_times": {"this_property": ["r²SCAN+rVV10 single point with independent-particle optics (15 atoms, 196 k-points, 182 bands, k·p interpolation between the k-points): 22 s on 16 vCPUs (AMD EPYC)."]}}